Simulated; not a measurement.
{"formula": "AgBiMoO5", "space_group": "C2/c", "property": "elastic stiffness", "method": {"name": "r²SCAN, from the stresses under small strains with the atoms relaxed, at 0 K", "program": "dft", "known_error": "In our tests of r²SCAN on semiconductors and insulators without moments, the bulk modulus was typically 6% from the measured one (167 crystals), and the shear modulus 4%, mostly too high (57)."}, "notes": ["The values leave out spin–orbit coupling.", "The remaining notes are on the crystal's structure and ground state.", "r²SCAN puts Cu's and Ag's filled d levels too high, so such a compound's gap is typically 0.8 to 1.5 eV too narrow, and can close."], "caution": "Some of these results are doubtful; see the notes after them.", "structure": {"cell": {"a": 8.715, "b": 9.2, "c": 8.541, "beta": 118.55}, "sites": [["Ag", "4e", 0, 0.3027, 0.25], ["Bi", "4a", 0, 0, 0], ["Mo", "4e", 0, 0.6359, 0.25], ["O", "4e", 0, 0.0729, 0.25], ["O", "8f", 0.013, 0.2515, 0.5897], ["O", "8f", 0.187, 0.4785, 0.8541]], "relaxed_in": "r²SCAN", "starting_structure": "a calculated one from the Alexandria database"}, "values": {"bulk_modulus_GPa": null, "shear_modulus_GPa": null, "young_modulus_GPa": null, "poisson_ratio": null, "elastically_stable": null, "elastic_constants_GPa": null, "density_g_per_cm3": 5.44}, "ground_state": {"method": "r²SCAN", "program": "dft", "energy_above_hull_meV_per_atom": 148, "magnetic_order": "none"}, "notes_on_the_results": {"notes": ["A strain of about 1% moves atoms by up to 0.89 Å, and that cell ends about 30 meV per atom below the relaxed crystal. So the crystal is unstable, or only a small barrier keeps it from a lower structure, and there are no reliable elastic constants. Atoms of the site Ag move furthest, one of them roughly along [201], under the strain ε₂ = −1%, ε₄ = +1.5% (x along a and y in the plane of a and b).", "A linear fit to the stresses all the same gives, in GPa, C₁₁ = 73.2, C₁₂ = 50.6, C₁₃ = 52.1, C₂₂ = 122, C₂₃ = 61.9, C₃₃ = 84.9, C₄₄ = −35.2, C₅₅ = 22.8, C₆₆ = 35.8, C₁₅ = 10.2, C₂₅ = −0.2, C₃₅ = −14.3, C₄₆ = −9.6 (atoms relaxed under strains of about 1%, x along a and y in the plane of a and b). By those the crystal would be mechanically unstable, but such a fit can't show that it is. These numbers may be far off, and don't count as results.", "That fit includes the lower structure's stress, so its numbers aren't this crystal's."]}, "run_times": {"this_property": ["r²SCAN relaxation in a fixed cell for the elastic constants, 8 runs (16 atoms, 175 k-points): from 25 s (5 steps) to 1.7 min (10 steps) on 16 vCPUs (AMD EPYC), summing to 7.5 min."]}}